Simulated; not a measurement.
{"formula": "Pu7AsBr12", "space_group": "R-3", "property": "electric field gradients and quadrupole couplings", "method": {"name": "r²SCAN+U (U = 1 eV on Pu)", "program": "dft", "known_error": "In our tests on 74 crystals, none a known magnet or with a U, 83 quadrupole couplings lay typically 10% from the measured ones, but small ones can be far off, and in four salts with nearly degenerate d orbitals Fe's Mössbauer splittings were mostly 1.6 to 3 times too large."}, "notes": ["The gradients are for atoms at rest. Vzz is the tensor's principal value of largest size. A coupling is the size of eQVzz/h, for the isotope's tabulated quadrupole moment Q (Stone, IAEA, INDC(NDS)-0833, 2021). A site's number counts its element's sites in the structure's order.", "Spin–orbit coupling is left out, which can move the gradients at and beside Pu. In our tests it moved some heavy elements' by next to nothing, and Bi's in Bi₂Se₃ by over half.", "The gradients are those of the magnetic state, whose order, uneven filling of the orbitals or slight distortion can give a site a gradient or an asymmetry that the structure's symmetry forbids. Where it makes a site's atoms differ, the largest is given. An NQR line leaves out the hyperfine field of that order, which would split it.", "The remaining notes are on the crystal's structure and ground state.", "The ground state's moments on plutonium are the spins alone, without the orbital moments that spin–orbit coupling brings. The real moments on plutonium, and their order, may be quite different, and in many such metals they vanish.", "r²SCAN+U can choose the wrong magnetic order, or give one to a crystal that really has none."], "caution": "Some of these results are doubtful; see the notes after them.", "structure": {"cell": {"a": 15.289, "c": 10.753}, "sites": [["Pu", "3a", 0, 0, 0], ["Pu", "18f", 0.0448, 0.1755, 0.3417], ["As", "3b", 0, 0, 0.5], ["Br", "18f", 0.0237, 0.5852, 0.1609], ["Br", "18f", 0.0449, 0.174, 0.8286]], "relaxed_in": "r²SCAN+U (U = 1 eV on Pu)", "starting_structure": "a calculated one from the Alexandria database"}, "values": {"sites": {"Pu1": {"Vzz_1e21_V_per_m2": null}, "Pu2": {"Vzz_1e21_V_per_m2": null}, "As": {"Vzz_1e21_V_per_m2": 0.17, "asymmetry": 0.0, "isotope": "75As", "quadrupole_coupling_size_MHz": 1.26, "highest_NQR_line_MHz": 0.631}, "Br1": {"Vzz_1e21_V_per_m2": -9.7, "asymmetry": 0.76, "Vzz_axis": "at 89° to its shortest bond (to Pu)", "isotope": "79Br", "quadrupole_coupling_size_MHz": 72.4, "highest_NQR_line_MHz": 39.6}, "Br2": {"Vzz_1e21_V_per_m2": 0.98, "asymmetry": 0.97, "isotope": "79Br", "quadrupole_coupling_size_MHz": 7.3, "highest_NQR_line_MHz": 4.19}}}, "ground_state": {"method": "r²SCAN+U", "program": "dft", "energy_above_hull_meV_per_atom": 4, "magnetic_order": "ferromagnetic"}, "notes_on_the_results": {"notes": ["In 10²¹ V/m², Vzz comes out as −4.3 (asymmetry 0.00) at Pu1 and +17.9 (asymmetry 0.68) at Pu2. That isn't given as a value, since the f shell may be partly filled, and this calculation can't be relied on for which of its orbitals are filled.", "By Löwdin's projections, Br1's p orbital along the axis of Vzz holds 1.83 electrons, and the two across it 1.74 each on average; Br2's p orbital along the axis of Vzz holds 1.76 electrons, and the two across it 1.77 each on average. These counts move charge from anions to cations, so they compare only between sites with like neighbours, and to about 0.03 electron. In our tests an imbalance of under 0.2 electron followed the gradient poorly.", "At As, a coarser mesh of k-points may change the gradient by up to a quarter, or by 0.04 × 10²¹ V/m² where it is small.", "Where the asymmetry is near 1, Vzz's sign and axis say little.", "The remaining notes are on the crystal's structure and ground state.", "The electrons with a U may settle in several states, and this is the lowest that a search found in this cell.", "The crystal comes out as a metal with its U, which suits insulators: a U favours moments, and an order of charges or orbitals that would open a gap can be missed.", "Spin–orbit coupling takes the ground state's density of states at the Fermi level from 0.60 to 0.91 per eV per atom. So large a change may come from a sharp peak, and is then unreliable."]}, "run_times": {"this_property": ["r²SCAN+U single point with electric field gradients, 2 runs (20 atoms, spin-polarised): 6.1 min (162 k-points) and 16 min (7×7×7 k-mesh) on 16 vCPUs (Intel Xeon).", "r²SCAN+U single point (20 atoms, 160 k-points, spin-polarised): 5.4 min on 16 vCPUs (Intel Xeon).", "Together these used 7.4 vCPU-hours."]}}